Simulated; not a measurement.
{"formula": "Sn4TeS3", "space_group": "Pmn2_1", "property": "relaxed structure and formation energy", "method": {"name": "r²SCAN+rVV10", "program": "our DFT code"}, "notes": ["A learned potential took the relaxation's first steps, and DFT finished it. No distortion of lower symmetry was looked for, except any that an order of spins or orbitals brings, so the crystal may be unstable against one.", "The values with spin–orbit coupling rest on a further run, with no atom moved. All the others leave it out. In our tests on six compounds, our DFT code and VASP differed by 0.01 eV per atom on average in the coupling's effect on the formation energy.", "The hull is built from a list of measured and predicted phases of these elements, in the same method. Most of those were relaxed by a learned potential and then loosely by DFT, which in a few left the potential's cell as it was.", "A label such as Sn1 counts that element's sites, in the structure's order.", "The formation energy is relative to grey Sn, trigonal Te and orthorhombic S₈.", "Our list of phases has no other structure of this formula, so none was compared.", "Without spin–orbit coupling, a narrow gap in r²SCAN+rVV10 of a compound of Sb, Te, Hg or Tl can be too wide as well as too narrow.", "With spin–orbit coupling a gap in r²SCAN+rVV10 is usually too narrow, so it needn't be nearer the real one than the gap without."], "caution": "Some of these results are doubtful; see the notes after them.", "values": {"formation_energy_eV_per_atom": -0.374, "energy_above_hull_meV_per_atom": 88, "cohesive_energy_eV_per_atom": 3.57, "band_gap_eV": 0.55, "gap_is_direct": false, "least_direct_gap_eV": 0.58, "density_g_per_cm3": 5.18, "volume_Å3_per_atom": 27.99, "magnetic_order": "none", "formation_energy_with_spin_orbit_eV_per_atom": -0.363, "band_gap_with_spin_orbit_eV": 0.42, "least_direct_gap_with_spin_orbit_eV": 0.44, "dimensions_of_bonding": 3, "is_polar": true, "nearest_neighbours_Å": {"Sn–S": 2.6, "Sn–Te": 3.01}, "neighbours": {"Sn1": "3 S (1 at 2.60 and 2 at 3.01 Å) and 2 Te at 3.01 and 3.11 Å", "Sn2": "3 S (1 at 2.68 and 2 at 2.94 Å) and 2 Te at 3.08 and 3.16 Å [SnS₃Te₂ square pyramid; 1 more S at 3.43 Å]", "Sn3": "3 S (1 at 2.61, 1 at 2.68 and 1 at 2.85 Å) and 1 Te at 3.16 Å [SnS₃Te, with angles of 85 to 164°]", "Te": "6 Sn at 3.01 to 3.16 Å", "S1": "4 Sn (1 at 2.60, 1 at 2.68 and 2 at 2.85 Å)", "S2": "4 Sn at 2.61 to 3.01 Å"}, "shortest_distances_of_other_pairs_Å": {"Sn–Sn": 3.95}, "lowest_mixture_of_other_formulas": [{"formula": "SnS", "space_group": "Pnma", "share_of_atoms": 0.75, "formation_energy_eV_per_atom": -0.522, "structure_is_from": "the Materials Project"}, {"formula": "SnTe", "space_group": "Fm-3m", "share_of_atoms": 0.25, "formation_energy_eV_per_atom": -0.283, "structure_is_from": "the Materials Project"}], "energy_above_that_mixture_meV_per_atom": 88}, "structure": {"cell": {"a": 11.802, "b": 6.223, "c": 6.097}, "sites": [["Sn", "2a", 0, 0.2519, 0], ["Sn", "2a", 0, 0.6957, 0.4623], ["Sn", "4b", 0.236, 0.7351, 0.9475], ["Te", "2a", 0, 0.2023, 0.5082], ["S", "2a", 0, 0.6689, 0.0235], ["S", "4b", 0.2525, 0.3225, 0.013]], "relaxed_in": "r²SCAN+rVV10", "before_relaxation": {"source": "a calculated one from the Alexandria database", "space_group": "Pmn2_1", "cell": {"a": 11.975, "b": 6.186, "c": 6.185}, "sites": [["Sn", "2a", 0, 0.2144, 0], ["Sn", "2a", 0, 0.741, 0.4555], ["Sn", "4b", 0.2387, 0.7184, 0.9486], ["Te", "2a", 0, 0.2377, 0.5103], ["S", "2a", 0, 0.7658, 0.0224], ["S", "4b", 0.2487, 0.2915, 0.0085]]}}, "notes_on_the_results": {"notes": ["With a gap as narrow as this crystal's, r²SCAN+rVV10 can put the wrong valley lowest, as it does in Ge.", "The crystal's relaxation moved far from the starting structure.", "Through its 2 Te and 3 S, Sn1 shares edges with 5 Sn, and corners with 9 Sn (Sn–Te/S–Sn 89 to 168°). Through its 2 Te and 3 S, Sn2 shares edges with 3 Sn, and corners with 13 Sn (Sn–S/Te–Sn 89 to 170°). Through its 1 Te and 3 S, Sn3 shares edges with 3 Sn, and corners with 8 Sn (Sn–S/Te–Sn 93 to 160°).", "No moments survive from a start with parallel spins.", "The band gap is indirect, from a point near k = (0.19, 0.43, 0.47) to a point near k = (0.25, 0.49, 0.48). At their nearest, the two edges' k-points lie 0.07 Å⁻¹ apart. The least direct gap lies at a point near k = (0.24, 0.47, 0.48). Here k is in the reciprocal axes of the conventional cell."], "on_the_method": {"known_error": "On compounds with a large volume per atom in our tests, it missed measured formation enthalpies by 0.06 eV per atom and volumes by 1.7% on average. Its competing phases and elements may have used any of our builds. Put on one zero, their energies agreed within 0.13 meV per atom in nine of ten, but about one magnetic run in fifty ended in another state."}}, "run_times": {"relaxation_and_ground_state": ["The learned potential PET-MAD, first guess at the structure, which DFT may not use (16 atoms): 11 s on 4 vCPUs (AMD EPYC).", "Our DFT code, r²SCAN+rVV10 single point, 2 runs (16 atoms): 21 s (36 k-points) and 27 s (24 k-points, spin-polarised) on 4 vCPUs (AMD EPYC).", "Our DFT code, r²SCAN+rVV10 single point (16 atoms, 90 k-points): 12 s on 16 vCPUs (AMD EPYC).", "Our DFT code, r²SCAN+rVV10 relaxation (16 atoms, 48 k-points, 9 steps): 27 s on 16 vCPUs (AMD EPYC).", "Our DFT code, r²SCAN+rVV10 single point with band energies, 6 runs (16 atoms, 48 k-points): from 11 s (bands at 17 k-points) to 21 s (bands at 85 k-points) on 16 vCPUs (AMD EPYC), summing to 93 s.", "Our DFT code, r²SCAN+rVV10+SOC single point with band energies, 2 runs (16 atoms, 36 k-points): 29 s (with a search for the band edges over many further k-points) and 31 s (bands at 14 k-points) on 16 vCPUs (AMD EPYC).", "Together these used 55 vCPU-minutes."]}}